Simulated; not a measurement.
{"material": "amorphous Sn₅₁Zn₂₉Zr₁₁In₉ oxide", "nominal_atomic_percent": {"In": 3.38, "O": 62.48, "Sn": 19.14, "Zn": 10.88, "Zr": 4.13}, "how_its_cells_were_made": "The learned potential PET-MAD-S 1.6 cooled 6 melts of about 100 atoms (starting temperature 3300 to 3700 K) at 73 to 700 K/ps, with its pressure corrected to DFT's, to 45% of their starting temperature, and then to 300 K in a few ps. VASP, in r²SCAN+rVV10 without spin, then relaxed each glass's atoms and volume at 0 K. Springs kept the hot anions from pairing. So fast a quench leaves more disorder than a real glass has, and the composition may really crystallise or unmix.", "cell": "Number 1 of 6. One cell's values scatter about the glass's.", "atoms_in_the_cell": {"In": 4, "O": 63, "Sn": 19, "Zn": 11, "Zr": 4}, "structure": {"method": "A learned potential's quench, last relaxed in r²SCAN+rVV10 by our DFT code.", "cubic_cell_side_angstrom": 10.845, "positions_angstrom": {"In": [[10.46, 6.27, 6.37], [0.98, 3.04, 5.86], [6.61, 1.83, 1.65], [10.13, 9.34, 8.59]], "O": [[9.47, 0.2, 5.27], [7.46, 5.37, 2.45], [0.06, 1.24, 2.58], [8.27, 8.82, 4.59], [2.61, 2.54, 6.98], [0.22, 9.67, 3.24], [1.55, 7.1, 6.83], [7.72, 1.57, 3.45], [6.4, 4.49, 5.09], [4.62, 1.43, 1.05], [8.69, 6.07, 5.04], [5.98, 7.12, 3.92], [3.67, 10.59, 7.29], [3.99, 8.48, 2.18], [7.54, 5.28, 10.26], [1.34, 10.09, 5.59], [3.32, 9.12, 10.57], [2.03, 6.41, 2.74], [4.62, 5.76, 1.71], [5.49, 3.06, 3.05], [8.56, 2.71, 8.59], [1.99, 2.08, 4.19], [4.87, 2.16, 5.74], [3.49, 4.13, 9.04], [5.53, 10.02, 10.82], [5.43, 3.6, 10.79], [8.34, 8.13, 1.84], [0.19, 7.39, 4.55], [6.18, 4.36, 7.8], [3.66, 10.66, 3.56], [10.09, 6.27, 1.75], [2.51, 1.09, 9.83], [2.15, 0.08, 1.47], [7.94, 0.4, 0.68], [3.53, 5.28, 6.62], [6.14, 10.02, 2.54], [7.94, 2.96, 0.46], [9.65, 8.38, 6.8], [1.36, 9.79, 8.4], [3.43, 8.07, 5.13], [8.89, 0.09, 8.33], [5.96, 10.1, 5.31], [2.35, 3.38, 0.96], [0.86, 4.81, 7.83], [6.25, 9.73, 7.88], [9.72, 2.88, 5.46], [7.09, 8.23, 10.08], [10.19, 3.73, 2.28], [7.22, 1.5, 6.38], [0.87, 4.94, 4.98], [10.65, 2.25, 10.32], [3.71, 4.73, 4.17], [3.64, 7.78, 8.09], [9.11, 5.14, 7.58], [10.49, 10.19, 10.5], [9.88, 7.43, 9.36], [0.12, 2.02, 7.63], [1.2, 8.19, 0.81], [5.3, 1.98, 8.57], [1.97, 6.26, 10.18], [4.66, 6.92, 10.26], [7.0, 7.09, 7.42], [10.25, 4.84, 10.45]], "Sn": [[4.34, 3.49, 7.25], [7.42, 5.38, 6.51], [9.14, 1.43, 6.86], [4.15, 10.38, 1.43], [10.33, 9.25, 5.08], [8.77, 4.69, 1.06], [1.65, 0.2, 3.54], [7.99, 7.13, 3.48], [2.6, 5.91, 8.3], [6.86, 3.33, 9.42], [2.54, 8.96, 6.85], [1.6, 10.13, 10.52], [7.26, 9.42, 0.85], [5.52, 0.52, 6.95], [3.68, 2.62, 10.49], [5.52, 5.08, 3.33], [0.11, 6.72, 10.8], [10.36, 3.68, 8.79], [0.64, 2.51, 1.23]], "Zn": [[5.76, 5.57, 0.16], [6.64, 2.56, 4.79], [7.48, 8.79, 6.61], [9.57, 2.06, 3.72], [8.03, 6.82, 9.12], [0.71, 7.93, 2.69], [0.36, 5.24, 3.1], [2.11, 0.96, 7.92], [7.57, 10.64, 4.18], [9.22, 0.89, 10.18], [3.81, 2.63, 4.04]], "Zr": [[3.24, 7.1, 0.92], [4.9, 8.96, 4.03], [5.15, 8.68, 9.31], [2.54, 6.17, 4.86]]}}, "density": {"method": "The volume that VASP's r²SCAN+rVV10 gave after the learned potential's quench.", "known_error": "It was 4% from the measured density (root mean square) in 45 oxide glasses and dense films.", "g_per_cm3": 6.26}, "thermal_conductivity": {"method": "Calculated by the harmonic theory of Allen and Feldman, in r²SCAN+rVV10 without spin, by our plane-wave PAW DFT code. That relaxed the cell's atoms again at its volume, to 0.003 eV/Å, and found its force constants by perturbation theory, at 500 eV and Γ. They were interpolated to 4×4×4 wavevectors, with the long-ranged forces of the Born charges. A mode's diffusivity sums its couplings to the others by the heat flux, and we gave that sum's delta function a Gaussian's standard deviation of 1 meV, which is four spacings of the lower half of the modes. The modes have Bose–Einstein statistics, and the structure is frozen at every temperature. Anharmonicity, the long free paths of sound waves, any electrons' heat and a film's interfaces are left out.", "known_error": "It usually reads low, and it failed its check on films. For about 55 bulk oxide glasses at room temperature, it gave a median 0.8 of the measured value, and 0.65 to 1.1 for eight in ten. About a quarter of those were measured as diffusivities, which we multiplied by our own heat capacities. For 19 oxide and nitride films the median was 0.8 too, but that range was 0.5 to 1.6, and it predicted the changes between one laboratory's films no better than assuming none. In–Zn and In–Ga–Zn oxides read 0.45 to 0.75, and no oxide of Hf or Zr could be checked. Other temperatures are nearly unchecked, and the cold values can be much lower still, as Si₃N₄'s was at 100 K.", "at_300_k_w_per_m_k": 0.846, "along_x_y_and_z_at_300_k_w_per_m_k": [0.855, 0.849, 0.833], "by_temperature_w_per_m_k": {"100 K": 0.458, "150 K": 0.613, "200 K": 0.72, "250 K": 0.794, "300 K": 0.846, "400 K": 0.909, "500 K": 0.943, "600 K": 0.964}}, "dielectric_response": {"method": "Perturbation theory in r²SCAN+rVV10 by our DFT code, on a shifted 2×2×2 mesh, with the ions' part from the harmonic modes at Γ. One soft mode can dominate that part in a cell.", "known_error": "These weren't themselves checked against measurements. In 356 oxide cells both constants were a median 2% above those of a method in VASP, whose static constant erred by about 25% against measured oxides. That one was 1.6 to 1.8 times too high for five of nine films with much La or Zr, and only 0.4 to 0.6 of the four highest measured constants, those of Nb₂O₅, SrTa₂O₆, LaLuO₃ and a bismuth borate.", "electronic_dielectric_constant": 4.3, "static_dielectric_constant": 16.6, "mean_born_charges_e": {"In": 3.33, "O": -2.15, "Sn": 4.06, "Zn": 2.22, "Zr": 5.11}}, "notes_on_the_results": {"remarks": ["2 of the 6 melts showed Bragg peaks at first, and ended amorphous only when cooled again, faster."]}, "run_times": ["r²SCAN+rVV10 relaxation, perturbation theory with a field and Allen–Feldman sums in our DFT code (101 atoms): 723 s on 16 vCPUs (AMD EPYC)."]}